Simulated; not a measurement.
{"formula": "Ag4Ru6O19", "space_group": "I23", "property": "magnetic moments under pressure", "method": {"name": "r²SCAN, from cells of slightly less and more volume with the shape and atoms relaxed, at 0 K", "program": "dft", "known_error": "In our tests of r²SCAN on three strongly magnetic metals, the net moment's fall with pressure was within 12% of the measured one in two of them, but three times too small in YFe₂, and in 29 crystals whose d ln m/d ln V was 1 or more, another meta-GGA found no magnetic order in half, and typically differed by a factor of two in the rest."}, "notes": ["The remaining notes are on the crystal's structure and ground state.", "Without a U, r²SCAN can turn an insulating oxide or halide with moments into a metal.", "r²SCAN can give a metal moments that are too large, or that the real one lacks, and can choose the wrong order."], "caution": "Some of these results are doubtful; see the notes after them.", "values": {"log_moment_slope_with_log_volume": null, "hydrostatic_bulk_modulus_GPa": null}, "structure": {"cell": {"a": 9.049}, "sites": [["Ag", "8c", 0.1389, 0.1389, 0.1389], ["Ru", "12e", 0.1657, 0.5, 0], ["O", "2a", 0, 0, 0], ["O", "12d", 0.3666, 0, 0], ["O", "24f", 0.0124, 0.2866, 0.3307]], "relaxed_in": "r²SCAN", "starting_structure": "a calculated one from the Alexandria database"}, "ground_state": {"method": "r²SCAN", "program": "dft", "energy_above_hull_meV_per_atom": 93, "magnetic_order": "ferrimagnetic"}, "notes_on_the_results": {"notes": ["Under pressure the cell has a strain that costs next to nothing, so no slope is given.", "Its elastic constants didn't settle whether the structure is mechanically stable, and these results are for it with its symmetry kept.", "The remaining notes are on the crystal's structure and ground state.", "In its magnetic order, a distortion shifts atoms by up to 0.07 Å, which is averaged out in the structure that is given.", "The ground state leaves out spin–orbit coupling, which is strong on Ru, and can change or remove the moments, and with them the order and any gap."]}, "run_times": {"this_property": ["r²SCAN relaxation in a fixed cell, 3 runs (29 atoms, 256 k-points, spin-polarised): from 4.2 min (8 steps) to 5.6 min (17 steps) on 16 vCPUs (AMD EPYC), summing to 14 min."]}}